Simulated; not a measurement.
{"property": "capture of carriers at a defect's level", "host": "β-Si₃N₄", "formula": "Si3N4", "space_group": "P6_3/m", "defect": "Ge on a site of Si next to Hf on a site of Si", "symbol": "Ge_Si–Hf_Si", "level": "(0/-1)", "series": ["Capture at the levels of Ge_Si–Hf_Si in β-Si₃N₄", "Capture at the (0/-1) level of Ge_Si in β-Si₃N₄, alone and with a neighbouring defect", "Capture at the (0/-1) level of Hf_Si in β-Si₃N₄, alone and with a neighbouring defect"], "method": "Every value is calculated by DFT, and not measured, in our plane-wave PAW DFT code. Each is under its method's name: the screened hybrid HSE06; DD-r²SCAN, which is r²SCAN with a share of 1/ε∞ = 0.248 of unscreened exact exchange; the middle-range hybrid HISS; or plain r²SCAN, whose gap is too narrow. The cell has 168 sites, on r²SCAN's lattice, with one mean-value k-point and smooth cutoffs centred on 480 eV (HSE06 and HISS) and 510 eV (DD-r²SCAN and r²SCAN). Each charge's start came from a search of many sites, shapes and spins in r²SCAN and HSE06, on an earlier build. HSE06 relaxed those starts. To find two states that a downhill path joins, one charge's structure is then given the other charge and relaxed. Each method relaxed both states at those spins, and followed each along the line through the minima, with closed shells kept unpolarised. Lower electronic states were searched for at both minima's structures, and not at the other points. The points take a looser SCF tolerance than the default, which moved a test's energy by under 0.2 meV. Where the carrier leaves its orbital on the defect, the difference of the two curves is extended as a straight line. Levels have Kumagai and Oba's correction (Phys. Rev. B 89, 195205), and count from that method's own band edges. The ions beyond the cell are added, as a second vibration that a point charge displaces, to the relaxation energies, Huang–Rhys factors, light, barriers and cross-sections. Cross-sections follow Alkauskas, Yan and Van de Walle (Phys. Rev. B 90, 075202), on each method's anharmonic curves. All take HSE06's electron–phonon coupling with the bands within 26 meV of the edge, uncorrected for the cell's charge, and a point charge's Sommerfeld factor at HSE06's harmonic mean mass. That analysis is by our own code. There is no spin–orbit coupling, dispersion term, vibrational entropy or narrowing of the gap by vibrations.", "lab_check": {"result": "This kind missed most of the marks that were set before it was compared with measurements. Only its levels passed. The figures are HSE06's, mostly for Si, Ge and GaN, and no gate oxide or silicon nitride was checked.", "levels": "Passed in HSE06 and DD-r²SCAN, and missed in the other two. 55 of 57 were found, and missed by 0.13 eV on average (10% of the gap), and by up to 0.67. DD-r²SCAN's missed by 0.13, HISS's by 0.18 and r²SCAN's by 0.28. Differences within a host missed by 0.14 eV, which is 90% of their mean size, though those over 0.2 eV had the right sign in 93% of pairs. The only three in oxides (Ga₂O₃ and ZnO) were all about 0.4 eV too shallow (34 to 71% of their depth). HSE06's gaps of GaN and AlN are 8% too narrow, and the other hybrids' 5 to 16% too wide. Oxides' gaps may be further off.", "relaxation_energies": "Missed. 20 were too large by 0.17 eV on average (53% of the measured mean), as an offset and not a factor, and the other hybrids' were larger still. In GaN about 0.07 eV of that comes from how the measured ones are defined. Changes within a host were good to 28%, and those over 0.1 eV had the right sign in 96% of pairs. Ten phonon energies were 37% too low, largely as they leave out the ions beyond the cell.", "light": "Missed. All 16 energies were too low, by 0.45 eV on average (17%; DD-r²SCAN's missed by 12% and HISS's by 11%) and by up to 1.3 in ZnO, though changes over 0.2 eV within a host all had the right sign. Ten widths in GaN were within 11% on average, but their order was unreliable.", "cross_sections": "Missed badly. 30 of 44 got a value. The 16 that release under three times their relaxation energy were off by a median factor of 10, and by up to 10⁵. The other 14 were off by a median factor of about 6,000, and by up to 10¹⁰ or more, nearly all too low, as were all 7 at attractive centres.", "barriers": "Missed. The cross-sections' own had a value for only 11, which missed by 0.02 eV on average, or as much as their size. Of the 16 classical barriers on the curves, 8 were under 0.1 eV, and the rest were 0.12 to 2.3 eV. So a high barrier or a small cross-section here doesn't show that the real capture is slow."}, "known_error": "A random sample, of 69 levels of 25 defects, was repeated in HSE06 in a cell about twice as large, at one k-point. In gaps over 2 eV the levels moved by 0.3% of the gap on average, the relaxation energies by 1.5% of their mean and the barriers by 5% of theirs. In narrower gaps those were 1.3%, 7% and 27%, the last mostly in a few cases. Cross-sections typically moved under twofold, but at worst by over 10⁵ (in Ge). By the later, fuller set of those repeats, about one in nine distances between the minima, and one in seven Huang–Rhys factors, moved by 10% or more. Searching 26 crossings in all coordinates changed their barriers by about 20% of their mean, and lowered 5 by over 0.1 eV. In a small cell, VASP's HSE06 repeated 172 sums of the two relaxation energies to 0.3% of their mean in the wider gaps, and to 0.5% in the narrower. In one more it ended in another electronic state, and was 55% higher. A barrier that rests on an extended curve is rough. Searching 61 defects again, with three times the random moves, found a lower state at 7 of their 183 stable charges (4%).", "definitions": "Q is the mass-weighted distance along the straight line from the higher charge's minimum (x = 0) to the lower's (x = 1). A charge's relaxation energy is its energy at the other's structure above its own minimum. Its phonon energy is from the cell's curvature along Q about that minimum, and its Huang–Rhys factor counts the phonons in its relaxation. A barrier on the curves is the least classical energy at which the two states meet, with the carrier at its band's edge. Tunnelling or a crossing off the line can make a real activation energy far lower, and a repulsive centre's field adds to it. Marcus's is (released − λ)²/4λ, for the mean relaxation energy λ, where the two are within twofold. A capture is inverted if it releases more than the final charge's relaxation energy. Light's energies are vertical ones, between the level and that band's edge. They're given where they lie in the gap and both charges keep the carrier on the defect, and don't show that it glows. A width is at half height, for a Gaussian. It takes one vibration along the line for all those in the cell, and so is narrower than they would give wherever soft and stiff ones both take part. A cross-section is for direct capture by many phonons alone, into one final structure, and is the coefficient over √(3kT/m), with the density-of-states mass. It leaves out capture through excited or hydrogen-like states, other vibrations, Auger capture and light, so a real one can be far larger. The carrier is taken to be in its band, though many oxides trap holes by themselves. A host's atom between the sites, with an empty site beside it, has sometimes just swung aside by about 1 Å, with its bonds whole. A small v is a vacancy.", "notes_with_values_in_HSE06_unless_they_name_another_method": ["Some of these results are doubtful; see the notes after them."], "band_gap_eV": {"HSE06": 5.77, "DD-r²SCAN": 6.95, "HISS": 6.62, "r²SCAN": 4.99}, "level_above_valence_band_eV": {"HSE06": 4.68, "DD-r²SCAN": 5.24, "HISS": 5.28, "r²SCAN": 4.03}, "distance_between_the_minima_u½Å": {"HSE06": 2.34, "DD-r²SCAN": 2.4, "HISS": 2.38, "r²SCAN": 2.36}, "longest_move_of_an_atom_Å": {"HSE06": 0.14, "DD-r²SCAN": 0.14, "HISS": 0.14, "r²SCAN": 0.14}, "part_of_each_relaxation_energy_from_ions_beyond_the_cell_eV": 0.21, "states": [{"charge": 0, "net_spin_μB": 0, "structure_in_HSE06": "One Ge lies on a 4-fold site of Si, with 4 N at 1.80 to 1.83 Å. One Hf lies on a 4-fold site of Si, with 5 N at 1.98 to 2.78 Å. Those two atoms are 3.25 Å apart.", "relaxation_energy_eV": {"HSE06": 1.07, "DD-r²SCAN": 1.17, "HISS": 1.14, "r²SCAN": 1.12}, "phonon_energy_meV": {"HSE06": 36, "DD-r²SCAN": 38, "HISS": 37, "r²SCAN": 37}, "Huang_Rhys_factor": {"HSE06": 25.0, "DD-r²SCAN": 27.0, "HISS": 27.0, "r²SCAN": 26.0}}, {"charge": -1, "net_spin_μB": 1, "structure_in_HSE06": "One Ge lies on a 4-fold site of Si, with 4 N at 1.79 to 1.84 Å. One Hf lies 0.35 Å from a 4-fold site of Si, with 5 N at 2.00 to 2.66 Å. Those two atoms are 3.33 Å apart.", "relaxation_energy_eV": {"HSE06": 0.86, "DD-r²SCAN": 0.94, "HISS": 0.92, "r²SCAN": 0.87}, "phonon_energy_meV": {"HSE06": 34, "DD-r²SCAN": 35, "HISS": 34, "r²SCAN": 34}, "Huang_Rhys_factor": {"HSE06": 21.0, "DD-r²SCAN": 23.0, "HISS": 22.0, "r²SCAN": 21.0}}], "electron_capture": {"reaction": "Ge_Si–Hf_Si(0) + e⁻ → Ge_Si–Hf_Si(-1)", "centre": "neutral", "energy_released_eV": {"HSE06": 1.09, "DD-r²SCAN": 1.71, "HISS": 1.35, "r²SCAN": 0.96}, "barrier_on_the_curves_eV": {"HSE06": 0.02, "HISS": 0.08, "r²SCAN": 0.0}, "Marcus's_barrier_eV": {"HSE06": 0.0, "DD-r²SCAN": 0.1, "HISS": 0.02, "r²SCAN": 0.0}, "emitted_light_eV": {"HSE06": 0.23, "DD-r²SCAN": 0.76, "HISS": 0.43, "r²SCAN": 0.09}, "its_width_at_0_K_eV": {"DD-r²SCAN": 0.5}, "absorbed_light_that_frees_the_carrier_eV": {"HSE06": 2.16, "DD-r²SCAN": 2.88, "HISS": 2.49, "r²SCAN": 2.08}, "direct_multiphonon_cross_section_at_300_K_cm²": {"HSE06": 3.1e-14, "DD-r²SCAN": 7.8e-16, "HISS": 1.2e-14, "r²SCAN": 4.8e-14}, "its_range_among_the_hybrids_in_decades": 1.6, "in_HSE06": {"coupling_eV_per_u½Å": 0.065, "coupling_taken_at": "Ge_Si–Hf_Si(-1)", "Sommerfeld_factor_at_300_K": 1.0, "coefficient_at_300_K_cm³_per_s": 4.3e-07, "cross_section_cm²": {"150 K": 4.1e-14, "450 K": 2.7e-14}, "its_activation_energy_near_300_K_eV": -0.01}}, "hole_capture": {"reaction": "Ge_Si–Hf_Si(-1) + h⁺ → Ge_Si–Hf_Si(0)", "centre": "attractive", "energy_released_eV": {"HSE06": 4.68, "DD-r²SCAN": 5.24, "HISS": 5.28, "r²SCAN": 4.03}, "barrier_on_the_curves_eV": {"HSE06": "over 2.5", "DD-r²SCAN": "over 2.5", "HISS": "over 2.5"}, "Marcus's_barrier_eV": {"HSE06": "over 2.5", "DD-r²SCAN": "over 2.5", "HISS": "over 2.5", "r²SCAN": 2.32}, "emitted_light_eV": {"HSE06": 3.6, "DD-r²SCAN": 4.07, "HISS": 4.13, "r²SCAN": 2.91}, "its_width_at_0_K_eV": {"HSE06": 0.58, "DD-r²SCAN": 0.6, "HISS": 0.6, "r²SCAN": 0.59}, "absorbed_light_that_frees_the_carrier_eV": {"HSE06": 5.53, "DD-r²SCAN": 6.19, "HISS": 6.2, "r²SCAN": 4.9}, "doubts_on_the_cross_section": "In HSE06 the capture releases over three times its relaxation energy, where one vibration gives far too little, and other routes usually take over. An attractive centre often captures much faster through its hydrogen-like states.", "direct_multiphonon_cross_section_at_300_K_cm²": {"HSE06": "under 1e-24", "DD-r²SCAN": "under 1e-24", "HISS": "under 1e-24", "r²SCAN": "under 1e-24"}, "in_HSE06": {"coupling_eV_per_u½Å": 0.0031, "coupling_taken_at": "Ge_Si–Hf_Si(0)", "Sommerfeld_factor_at_300_K": 21.0}}, "agreement_between_methods": {"the_level_lies": {"in the gap's upper half": "HSE06, DD-r²SCAN, HISS and r²SCAN"}, "the_lower_barrier_on_the_curves_is": {"the electron's": "HSE06, DD-r²SCAN, HISS and r²SCAN"}, "the_electron's_capture_is": {"inverted": "HSE06, DD-r²SCAN, HISS and r²SCAN"}, "the_hole's_capture_is": {"inverted": "HSE06, DD-r²SCAN, HISS and r²SCAN"}, "range_of_λ_among_the_hybrids_as_percent_of_its_mean": 9}, "atoms_in_HSE06": {"orbital_that_takes_the_carrier": "By Löwdin's projections at x = 0.5 and one k-point, which can make like atoms differ, it has 54% on Hf1 (mostly d), 6% on Si3 (mostly p) and 6% on Si2 (mostly p), and 3% on the half of the atoms that is furthest from the defect.", "bonds_and_near_distances_that_change_most_Å_from_0_to_-1": ["N8–Hf1 2.777 → 2.659", "N1–Hf1 1.988 → 2.072", "N11–Si3 1.727 → 1.781", "Si2–N10 1.726 → 1.779", "N5–Hf1 1.982 → 2.021", "Si1–N6 1.684 → 1.650"], "columns": "atom | place at x = 0, in Å from the defect's middle | move to x = 1, in Å | moments at x = 0 and 1, in μB | Bader charges likewise", "nearest_atoms": ["Ge1 | -1.18 -0.84 0.74 | 0.03 0.02 -0.02 | 0.00 0.00 | 2.26 2.26", "Hf1 | 1.18 0.84 -0.74 | 0.08 0.11 0.00 | 0.00 0.39 | 2.45 2.16", "N1 | -0.41 -0.35 -0.81 | 0.02 0.05 -0.01 | 0.00 0.01 | -1.96 -1.99", "N2 | -1.40 -2.64 0.74 | 0.00 0.01 0.00 | 0.00 0.00 | -2.16 -2.17", "N3 | -2.84 -0.11 0.73 | 0.00 0.00 0.00 | 0.00 0.00 | -2.18 -2.19", "N4 | -0.33 -0.30 2.27 | 0.00 -0.04 0.02 | 0.00 0.00 | -2.16 -2.17", "N5 | 2.62 -0.51 -0.73 | 0.02 -0.01 0.00 | 0.00 0.01 | -2.21 -2.25", "N6 | 1.04 1.81 -2.47 | -0.03 -0.03 -0.08 | 0.00 0.04 | -2.22 -2.30", "N7 | 1.02 1.80 0.99 | -0.04 -0.03 0.08 | 0.00 0.04 | -2.22 -2.30", "N8 | 3.69 2.02 -0.73 | 0.01 -0.01 0.00 | 0.00 0.01 | -2.38 -2.39", "Si1 | 1.02 0.73 -3.75 | -0.01 -0.03 -0.03 | 0.00 0.01 | 3.20 3.20", "Si2 | 0.82 3.48 -2.26 | 0.01 -0.07 0.08 | 0.00 0.10 | 3.19 3.15", "Si3 | 0.82 3.47 0.80 | 0.01 -0.07 -0.07 | 0.00 0.11 | 3.19 3.15", "N9 | 0.00 3.79 -0.73 | -0.06 0.06 0.00 | 0.00 0.06 | -2.38 -2.44", "N10 | -0.02 3.93 -3.70 | 0.01 -0.01 0.03 | 0.00 0.01 | -2.39 -2.39", "N11 | -0.02 3.93 2.24 | 0.01 0.00 -0.03 | 0.00 0.01 | -2.39 -2.38"]}, "curves_in_HSE06": {"columns": "x | Q in u½Å | the cell's energy in eV above its own minimum, of Ge_Si–Hf_Si(0) | of Ge_Si–Hf_Si(-1). Brackets mark a point that the curve leaves out, as one charge's electrons are changing their state there or before it, and a dash one that wasn't obtained.", "points": ["-1.72 | -4.04 | 2.600 | –", "-1.27 | -2.96 | 1.400 | –", "-0.83 | -1.94 | 0.600 | (1.858)", "-0.40 | -0.94 | 0.140 | 1.194", "0.00 | 0.00 | 0.000 | 0.649", "0.25 | 0.59 | 0.054 | 0.379", "0.50 | 1.17 | 0.218 | 0.174", "0.75 | 1.76 | 0.489 | 0.045", "1.00 | 2.34 | 0.868 | 0.000", "1.45 | 3.39 | 1.809 | 0.153", "1.87 | 4.39 | 3.032 | 0.615", "2.30 | 5.39 | 4.551 | 1.412", "2.74 | 6.42 | 6.416 | 2.610"]}, "repeats": {"HSE06_in_84_sites_at_one_k_point": {"level_above_valence_band_eV": 4.68, "distance_u½Å": 2.26, "relaxation_energies_eV": [1.08, 0.85], "barriers_eV": {"electron": 0.02, "hole": "over 2.5"}, "sum_of_that_cell's_own_two_relaxation_energies_at_those_structures_eV": {"HSE06 in our DFT code": 1.425, "HSE06 in VASP 6.6.1, at 600 eV": 1.425}}}, "host_crystal": {"primitive_cell_Å": ["0.0000 0.0000 -2.9061", "3.8027 -6.5865 0.0000", "-7.6055 0.0000 0.0000"], "supercell_matrix": [[0, 2, 1], [0, 1, -1], [-4, -1, 0]], "nearest_image_Å": 13.2, "means_over_directions_in_r²SCAN": {"optical_permittivity": 4.02, "static_permittivity": 7.75, "mean_longitudinal_optical_phonon_meV": 130}, "masses_of_one_band_and_valley_in_HSE06": {"electron": {"density_of_states": 0.71, "harmonic_mean": 0.47}, "hole": {"density_of_states": 1.0, "harmonic_mean": 0.96}}}, "notes_on_the_results": {"notes_with_values_in_HSE06_unless_they_name_another_method": ["Ge_Si–Hf_Si(-1) is never the lowest charge (a negative U), by at least 0.30 eV: 0 and -2 are equal at 4.38 eV from the valence band's edge.", "In the search for starts this pair at 0 lay above its separated parts at every Fermi level, so there it isn't bound, and would last only while they can't move."]}, "run_times": ["HSE06 relaxation and search for lower electronic states in our DFT code, 3 runs (168 atoms): 21 to 26 s each on one H100.", "HSE06 in our DFT code: both charges' relaxations, the points of both curves, and the searches for lower electronic states, 2 runs (84 to 168 atoms): 110 to 172 s each on one H100.", "HSE06 relaxation of the perfect supercell, and band edges in the primitive cell, in our DFT code, 2 runs (84 to 168 atoms): 14 to 27 s each on one H200.", "HSE06 electron–phonon couplings with the band edges in our DFT code (168 atoms): 137 s on one H100.", "DD-r²SCAN in our DFT code: both charges' relaxations, the points of both curves, and the searches for lower electronic states (168 atoms): 177 s on one H100.", "DD-r²SCAN relaxation of the perfect supercell, and band edges in the primitive cell, in our DFT code (168 atoms): 17 s on one H200.", "HISS in our DFT code: both charges' relaxations, the points of both curves, and the searches for lower electronic states (168 atoms): 234 s on one H100.", "HISS relaxation of the perfect supercell, and band edges in the primitive cell, in our DFT code (168 atoms): 37 s on one H200.", "r²SCAN in our DFT code: both charges' relaxations, the points of both curves, and the searches for lower electronic states (168 atoms): 557 s on 32 vCPUs (AMD EPYC 9755).", "r²SCAN relaxation of the perfect supercell, and band edges in the primitive cell, in our DFT code (168 atoms): 12 s on 32 vCPUs (AMD EPYC)."]}